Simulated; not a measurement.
{"formula": "Pb8Cd(BO3)6", "space_group": "R-3", "property": "elastic stiffness", "method": {"name": "r²SCAN, from the stresses under strains of about 1% with the atoms relaxed, at 0 K", "program": "dft", "known_error": "In our tests of r²SCAN on semiconductors and insulators without moments, the bulk modulus was typically 6% from the measured one (167 crystals), and the shear modulus 4%, mostly too high (57)."}, "notes": ["The constants are the independent ones, in Voigt's notation, with x along a and y in the plane of a and b.", "The first three moduli are a polycrystal's, as Hill's means of Reuss's and Voigt's bounds, and they give the sound speeds and the Debye temperature. The hydrostatic bulk modulus is a single crystal's, in the limit of zero pressure. The minimum conductivity is Cahill's estimate of what vibrations alone would carry in the same solid fully disordered, at high temperature, and isn't the crystal's.", "An elastically stable crystal can still have unstable vibrations.", "The values leave out spin–orbit coupling.", "The remaining notes are on the crystal's structure and ground state.", "The gap in r²SCAN is typically 20 to 30% too narrow, by our tests.", "With spin–orbit coupling a gap in r²SCAN is usually too narrow, so it needn't be nearer the real one than the gap without."], "caution": "Some of these results are doubtful; see the notes after them.", "structure": {"cell": {"a": 9.663, "c": 18.884}, "sites": [["Pb", "6c", 0, 0, 0.1901], ["Pb", "18f", 0.0299, 0.2713, 0.5827], ["Cd", "3a", 0, 0, 0], ["B", "18f", 0.0132, 0.6031, 0.5694], ["O", "18f", 0.0018, 0.4025, 0.1317], ["O", "18f", 0.0323, 0.1953, 0.0778], ["O", "18f", 0.0672, 0.5581, 0.4155]], "relaxed_in": "r²SCAN", "starting_structure": "a calculated one from the Materials Cloud three-dimensional crystals database, as copied in the data set Massive Atomic Diversity"}, "values": {"bulk_modulus_GPa": 40.6, "shear_modulus_GPa": 12.0, "young_modulus_GPa": 32.8, "poisson_ratio": 0.37, "elastically_stable": true, "elastic_constants_GPa": {"C11": 70.4, "C12": 29.8, "C13": 30.2, "C33": 49.4, "C44": 8.2, "C14": 4.6, "C15": 3.0}, "density_g_per_cm3": 6.92, "hydrostatic_bulk_modulus_GPa": 39.9, "bulk_modulus_bounds_GPa": [39.9, 41.2], "shear_modulus_bounds_GPa": [10.0, 14.0], "universal_anisotropy_index": 2.0, "bulk_over_shear_modulus": 3.38, "young_moduli_along_x_y_z_GPa": [43.6, 43.6, 31.2], "linear_compressibilities_along_x_y_z_per_TPa": [6.14, 6.14, 12.7], "longitudinal_sound_speed_km_per_s": 2.86, "transverse_sound_speed_km_per_s": 1.32, "mean_sound_speed_km_per_s": 1.48, "debye_temperature_K": 177, "minimum_lattice_thermal_conductivity_W_per_m_K": 0.49}, "measured": ["Measured: density 7.159 g/cm³ (X-ray density)."], "ground_state": {"method": "r²SCAN", "program": "dft", "energy_above_hull_meV_per_atom": 1, "magnetic_order": "none"}, "notes_on_the_results": {"notes": ["The crystal is so anisotropic that its polycrystal's shear modulus, and what follows from that, is only a rough guide."]}, "run_times": {"this_property": ["r²SCAN relaxation in a fixed cell for the elastic constants, 5 runs (33 atoms, 50 k-points): from 14 s (5 steps) to 2.0 min (7 steps) on 16 vCPUs, summing to 5.2 min."]}}